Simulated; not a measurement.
{"formula": "HgGa2Se4", "space_group": "I-4", "property": "relaxed structure and ground state", "method": {"name": "r²SCAN", "program": "dft", "spin_orbit_shift_from": {"band gap": "r²SCAN+SOC", "formation energy": "r²SCAN+SOC"}, "in_general": "The crystal is relaxed with density functional theory in a plane-wave PAW code, using r²SCAN, a meta-GGA functional, with spin. DFT starts from a learned potential's guess (PET-MAD or PET-OMat) where that lies near the starting structure, and from the starting structure too where the guess goes far. A few collinear magnetic orders are tried wherever a moment survives, and the relaxation keeps the starting symmetry unless such an order lowers it. All this is at 0 K, for perfectly ordered crystals, without zero-point energy, spin–orbit coupling, a Hubbard U or long-range dispersion forces."}, "structure": {"cell": {"a": 5.812, "c": 10.838}, "sites": [["Hg", "2a", 0, 0, 0], ["Ga", "2b", 0, 0, 0.5], ["Ga", "2c", 0, 0.5, 0.25], ["Se", "8g", 0.2257, 0.2364, 0.6387]], "relaxed_in": "r²SCAN", "starting_structure": "a calculated one from the Materials Project", "before_relaxation": {"space_group": "I-4", "cell": {"a": 5.803, "c": 10.873}, "sites": [["Hg", "2a", 0, 0, 0], ["Ga", "2b", 0, 0, 0.5], ["Ga", "2c", 0, 0.5, 0.25], ["Se", "8g", 0.225, 0.237, 0.6388]]}}, "values": {"volume_Å3_per_atom": 26.15, "density_g_per_cm3": 5.95, "formation_energy_eV_per_atom": -0.608, "cohesive_energy_eV_per_atom": 2.93, "band_gap_eV": 1.4, "least_direct_gap_eV": 1.4, "formation_energy_with_spin_orbit_eV_per_atom": -0.612, "band_gap_with_spin_orbit_eV": 1.28, "magnetic_order": "none"}, "notes_on_the_results": {"notes": ["Relaxed HgGa₂Se₄: space group I-4, 7 atoms in the primitive cell, 26.15 Å³ per atom, 5.95 g/cm³", "Neighbours: Hg has 4 Se at 2.67 Å [HgSe₄ tetrahedron]. Ga1 has 4 Se at 2.42 Å [GaSe₄ tetrahedron, angles 103 to 113°]. Ga2 has 4 Se at 2.43 Å [GaSe₄ tetrahedron, angles 104 to 120°]. Se has 2 Ga at 2.42 and 2.43 Å (110° apart) and 1 Hg at 2.67 Å. The shortest Hg–Ga distance is 3.97 Å and Ga–Ga 3.97 Å.", "Formation energy: −0.608 eV per atom, from solid Hg (space group R-3m), α-Ga (space group Cmce) and trigonal Se (space group P3_121).", "Magnetism: no moments survive from a start with parallel spins.", "Band gap (r²SCAN): 1.40 eV, direct, at Γ.", "Band gap in r²SCAN, with spin–orbit coupling: 1.28 eV, against 1.40 eV without it. With it the gap is direct, or nearly so.", "In r²SCAN the coupling lowers the formation energy by 0.004 eV per atom, to −0.612."]}, "run_times": {"this_calculation": ["r²SCAN single point, 3 runs (7 atoms): from 6 s (32 k-points) to 12 s (200 k-points) on 4 vCPUs (Intel Xeon), summing to 30 s.", "r²SCAN relaxation (7 atoms, 4×4×4 k-mesh, 4 steps): 11 s on 4 vCPUs (Intel Xeon).", "r²SCAN single point with band energies, 2 runs (7 atoms, 4×4×4 k-mesh): 6 s (bands at 3 k-points) and 15 s (bands at 62 k-points) on 4 vCPUs (Intel Xeon).", "r²SCAN+SOC single point with band energies (7 atoms, 32 k-points, bands at 9 k-points): 23 s on 4 vCPUs (Intel Xeon).", "r²SCAN+SOC single point with band energies (7 atoms, 32 k-points, with a search for the band edges over many further k-points): 51 s on 16 vCPUs (Intel Xeon).", "Together these used 19 vCPU-minutes."]}}